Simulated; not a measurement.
{"formula": "BaY2O4", "space_group": "Pnma", "property": "point defect", "of": {"defect": "Ba vacancy"}, "method": {"name": "r²SCAN supercell at one k-point, searched from several starting structures in PBEsol, corrected for its size, and set against HSE06's band edges", "program": "VASP 6.6.1, with our DFT code for the band edges and the permittivity, and pydefect 0.10.1 for the correction"}, "notes": ["Charges from +2 to −2 were calculated, in a supercell of 84 atoms whose images lie 10.4 Å apart. There, at one mean-value k-point, away from Γ, VASP relaxed 42 defect structures with PBEsol, and then, with r²SCAN, the best at each charge that the defect held. A relaxation stops, often at its first step in the second functional, once it is predicted to gain under 4 meV more in the first or 8 meV in the second, and that gain is counted. One that runs out of steps may have up to 50 meV left. The size correction (after Kumagai and Oba) uses a static permittivity of 17.5 to 18.7 by axis.", "Only the nearest neighbours are listed, so longer bonds may be left out.", "The remaining notes are on the crystal's structure and ground state.", "The gap in r²SCAN is typically 20 to 30% too narrow, by our tests."], "caution": "Some of these results are doubtful; see the notes after them.", "structure": {"cell": {"a": 10.412, "b": 3.455, "c": 12.127}, "sites": [["Ba", "4c", 0.2468, 0.25, 0.1491], ["Y", "4c", 0.0735, 0.25, 0.3889], ["Y", "4c", 0.078, 0.25, 0.8911], ["O", "4c", 0.0709, 0.25, 0.5742], ["O", "4c", 0.2906, 0.25, 0.8405], ["O", "4c", 0.384, 0.25, 0.5183], ["O", "4c", 0.4813, 0.25, 0.283]], "relaxed_in": "r²SCAN", "starting_structure": "a calculated one from the Materials Project"}, "values": {"stable_charges": null, "transition_levels": null, "formation_energy_with_fermi_level_at_valence_band_top_eV": null, "formation_energy_with_fermi_level_in_mid_gap_eV": null}, "ground_state": {"method": "r²SCAN", "program": "our DFT code", "energy_above_hull_meV_per_atom": 0, "magnetic_order": "none"}, "notes_on_the_results": {"notes": ["The band edges are HSE06's, by our DFT code, 4.8 eV apart. Aligned by the mean electrostatic potential, HSE06's valence-band top lies 0.76 eV below r²SCAN's, and its conduction-band bottom 0.27 eV above r²SCAN's, whose gap is 3.81 eV with the supercell's settings. Unless it is said below, a deep level stays put while those edges move, so its depth changes by that edge's shift.", "The defect's levels aren't settled, since at a charge of 0 a run didn't finish or didn't settle.", "The study goes on without counting those runs of the defect, so none of the numbers below is settled. As the Fermi level rises through the gap, the defect's charge goes from +2 to 0, then −1, then −2. (+2/0) isn't settled: at a charge of +1, its electron might trap itself in so polar a crystal, and no distortion that would trap it was calculated. Whatever that state's energy, the charges +2 and 0 cross 0.41 eV above the valence-band top and 4.43 eV below the conduction-band bottom. The charge of 0 may not be stable at all, since the state at a charge of +1 may lie lower. (0/−1) isn't settled: it comes out 0.52 eV above the valence-band top and 4.32 eV below the conduction-band bottom, but would move towards the trapped hole's level by as much as that one is too deep. The crossing (0/−2) doesn't depend on that, and lies 0.77 eV above the valence-band top. (−1/−2) lies 1.02 eV above the valence-band top and 3.82 eV below the conduction-band bottom: its hole traps itself on a pair of O that were 2.83 Å apart. That comes from the closed shell's own orbital, counted from the band edge, which avoids the self-interaction that spreads such a carrier. This level moves with that edge, so HSE06's shift is no part of its depth.", "At a charge of −2, its 8 nearest O (at first 2.71 to 2.93 Å away) move about 0.15 Å outwards. At a charge of 0, one O atom nearby moves 1.8 Å, and then has 1 O at 1.51 Å. At a charge of +2, one O atom nearby moves 2.1 Å, and then has 1 O at 1.49 Å, while one other O atom moves 1.1 Å, and 4 atoms have between them formed 2 O–O bonds of 1.49 to 1.53 Å. At a charge of −1 the defect has the trapped hole. It is shared by two O, which close from 2.83 to 2.49 Å and hold 52% and 31% of its orbital.", "Formation energy, not settled: 0.14 eV with the Fermi level in mid-gap (2.63 eV at the valence-band top and −4.69 eV at the conduction-band bottom), under the conditions of growth that favour the defect most, with a chemical potential, counted from the element at 0 K, of −4.64 eV for Ba, in equilibrium with O₂ gas at 1000 K and 1 bar and solid Y₂O₃ from the Materials Project. Under the conditions that favour it least, it costs 4.64 eV more. Where the energy is below zero, the defect would form until it had moved the Fermi level.", "At a charge of −1 the defect can capture an electron from the conduction-band bottom, which frees 3.82 eV. Its luminescence isn't settled, since its levels aren't, so these numbers are only for information. The atoms then move, by 3.2 amu^½ Å in mass-weighted distance, and give 1.20 eV to phonons, so the emission peaks at 2.62 eV. Of that relaxation, 0.30 eV is the correction for the cell's size, mostly for the ions' polarisation beyond it. The motion and its forces are only those within the cell. By the forces that set off that motion, the phonons' mean energy is 48 meV, and so the Huang–Rhys factor is 25. That makes the band 0.56 eV wide at half its height in the cold, and 0.66 eV at 300 K. The two states' parabolas cross 1.4 eV up, which is the classical barrier to capture without light. Any error in HSE06's gap passes into these energies.", "At a charge of +2 and 0 at least one starting structure didn't settle, or rearranged the whole cell, and is left out. At a charge of 0 or above, the vacancy's holes can bond the anions around it in many ways. So further starting structures brought those anions together, or moved one towards the empty site. The most promising new structures, if any, were also relaxed in r²SCAN, and count where it finds them clearly lower. A still lower one isn't ruled out.", "These further numbers aren't settled. A state at a charge of +1 isn't counted, since this method can't put a further, loosely held hole on the same footing as the trapped first one. If it is counted, then by r²SCAN's own states, at +2, +1, 0 and −2, without the trapped one, the metastable (+2/+1) lies 0.78 eV above the valence-band top. A carrier in a wide orbital is counted from its band edge there, and moves with it from r²SCAN to HSE06. The energy of so spread a hole depends on the cell. At its one k-point, the perfect crystal's highest filled level lies 0.08 eV below the valence-band top.", "The remaining notes are on the crystal's structure and ground state.", "Learned potentials relaxed some other structures of this formula and put them higher, and DFT didn't calculate them, so one may still be lower."], "on_the_method": {"known_error": "This sort of defect wasn't checked systematically, but donors' levels deeper than 0.1 eV were 0.4 eV from measured ones on average, and anion vacancies' 0.6 eV; formation energies were 0.5 eV off for Schottky and Frenkel pairs, nearly all in halides, and a like calculation of neutral oxygen vacancies was 0.8 eV off."}}, "run_times": {"this_property": ["Our DFT code, r²SCAN single point (28 atoms, 24 k-points): 22 s on 4 vCPUs (Intel Xeon 6975P-C).", "Our DFT code, HSE06 single point with band energies (28 atoms, 12 k-points, bands at 4 k-points): 2.0 min on 16 vCPUs (AMD EPYC).", "Our DFT code, r²SCAN single point with band energies (28 atoms, 48 k-points, bands at 4 k-points): 22 s on 4 vCPUs (Intel Xeon 6975P-C).", "Our DFT code, r²SCAN DFPT Γ-point phonons, permittivity and Born charges with their ground state (28 atoms, 24 k-points, further k-points of its own for the field's response): 56 s on 16 vCPUs (AMD EPYC).", "pydefect, finite-size charge corrections, 34 runs: 2 to 5 s each on 4 vCPUs, summing to 86 s.", "Its runs, timed or not, include those on the perfect crystal, and any on an element, but not those behind its hull of competing phases."]}}